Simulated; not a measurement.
{"formula": "Na6CoS4", "space_group": "P6_3mc", "property": "altermagnetism and spin splitting", "method": {"name": "r²SCAN", "program": "dft", "known_error": "Its classing of a given order agreed with a second analysis for all 137 antiferromagnets in our tests, so it is as sure as the calculated order and structure."}, "notes": ["The remaining notes are on the crystal's structure and ground state.", "r²SCAN can choose the wrong magnetic order, or give one to a crystal that really has none."], "caution": "The crystal's structure or ground state is in some doubt; see the notes after the results.", "values": {"is_altermagnet": false, "largest_spin_moment_within_a_sphere_μB": 2.35, "best_other_order_less_best_altermagnet_meV_per_magnetic_atom": -0.6}, "structure": {"cell": {"a": 8.859, "c": 6.85}, "sites": [["Na", "6c", 0.1472, 0.8528, 0], ["Na", "6c", 0.4696, 0.5304, 0.3273], ["Co", "2b", "1/3", "2/3", 0.7115], ["S", "2b", "1/3", "2/3", 0.0507], ["S", "6c", 0.1893, 0.8107, 0.6044]], "relaxed_in": "r²SCAN", "starting_structure": "a measured one from the Crystallography Open Database"}, "ground_state": {"method": "r²SCAN", "program": "dft", "energy_above_hull_meV_per_atom": 0, "magnetic_order": "antiferromagnetic"}, "notes_on_the_results": {"notes": ["In the calculated order, spins are opposed in 2/3 of the Co–Co pairs at 6.16 Å and in none at 6.85 Å. The real crystal's pattern can be another.", "It isn't an altermagnet, since a translation takes one spin's atoms to the other's, which makes the two spins' bands the same at every k-point. Of the orders that were searched, the best altermagnet lies 0.6 meV per Co higher. That compares the best order of each sort on the structure and k-points of the search's rougher runs, and so leaves out what each gains by relaxing.", "The remaining notes are on the crystal's structure and ground state.", "Without a U, the gap in r²SCAN of a compound with moments on an open d shell can be several times too narrow."]}}